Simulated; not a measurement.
{"formula": "C12H22O2", "space_group": "P2_1", "property": "Bader charges", "method": {"name": "r²SCAN+rVV10, with Bader's analysis of the density", "program": "our DFT code", "known_error": "In our tests on over 100 crystals, our DFT code's and VASP's mean charges of an element differed by 0.01 e in the median, and by about 0.3 e at most, in perchlorates, where our DFT code's match a calculation with all the electrons."}, "notes": ["Sites are numbered by element in the order of the structure's list, and are given only where an element's atoms differ by 0.05 e or more.", "A Bader charge is not an oxidation state: in a salt it's usually smaller, and in an alloy it also counts how the atoms share the space.", "Our own script averages the atoms' charges, and gives any maximum of the density on a bond between two like atoms of a non-metal or metalloid to those atoms.", "The remaining notes are on the crystal's structure and ground state.", "In a crystal of molecules, the gap in r²SCAN+rVV10 was typically 35 to 45% narrower than by G₀W₀ in our tests."], "structure": {"cell": {"a": 6.997, "b": 5.944, "c": 13.518, "beta": 92.75}, "sites": [["C", "2a", 0.006, 0, 0.289], ["C", "2a", 0.105, 0.7825, 0.8286], ["C", "2a", 0.08, 0.1607, 0.2092], ["C", "2a", 0.1714, 0.7102, 0.5133], ["C", "2a", 0.1713, 0.0406, 0.1226], ["C", "2a", 0.2038, 0.5717, 0.6928], ["C", "2a", 0.2201, 0.8094, 0.7372], ["C", "2a", 0.2229, 0.3286, 0.2561], ["C", "2a", 0.2567, 0.5463, 0.587], ["C", "2a", 0.3555, 0.9157, 0.1524], ["C", "2a", 0.3726, 0.3807, 0.5602], ["C", "2a", 0.4285, 0.7649, 0.0713], ["H", "2a", 0.0081, 0.8234, 0.2665], ["H", "2a", 0.0127, 0.7595, 0.1075], ["H", "2a", 0.054, 0.9443, 0.9494], ["H", "2a", 0.0158, 0.7231, 0.5175], ["H", "2a", 0.0961, 0.013, 0.357], ["H", "2a", 0.1547, 0.936, 0.6874], ["H", "2a", 0.183, 0.6673, 0.8795], ["H", "2a", 0.153, 0.4402, 0.3074], ["H", "2a", 0.2028, 0.6625, 0.4379], ["H", "2a", 0.2051, 0.1698, 0.0679], ["H", "2a", 0.2286, 0.8797, 0.5265], ["H", "2a", 0.2978, 0.4611, 0.7378], ["H", "2a", 0.2868, 0.433, 0.2], ["H", "2a", 0.3346, 0.8168, 0.2195], ["H", "2a", 0.337, 0.2406, 0.2983], ["H", "2a", 0.3677, 0.8607, 0.7548], ["H", "2a", 0.3296, 0.6263, 0.0544], ["H", "2a", 0.408, 0.3557, 0.4837], ["H", "2a", 0.4351, 0.2639, 0.6144], ["H", "2a", 0.4637, 1.0423, 0.1725], ["H", "2a", 0.4321, 0.1936, 0.9062], ["H", "2a", 0.4442, 0.859, 0.0027], ["O", "2a", 0.0352, 0.8986, 0.071], ["O", "2a", 0.073, 0.986, 0.8799]], "relaxed_in": "r²SCAN+rVV10", "starting_structure": "a measured one from the Crystallography Open Database"}, "values": {"mean_charges_e": {"C": 0.08, "H": 0.07, "O": -1.21}, "charges_of_unlike_sites_e": {"C1": -0.01, "C2": 0.53, "C3": 0.05, "C4": -0.03, "C5": 0.51, "C6": 0.04, "C7": 0.0, "C8": -0.03, "C9": -0.04, "C10": 0.02, "C11": -0.09, "C12": -0.02, "H1": 0.0, "H2": 0.63, "H3": 0.63, "H4": 0.03, "H5": 0.01, "H6": 0.0, "H7": 0.03, "H8": 0.0, "H9": 0.01, "H10": 0.01, "H11": 0.02, "H12": 0.0, "H13": 0.01, "H14": -0.01, "H15": 0.01, "H16": 0.01, "H17": 0.0, "H18": 0.03, "H19": 0.02, "H20": 0.0, "H21": 0.02, "H22": 0.01}, "mean_basin_volumes_Å3": {"C": 8.7, "H": 6.5, "O": 15.3}}, "ground_state": {"method": "r²SCAN+rVV10", "program": "our DFT code", "energy_above_hull_meV_per_atom": 105, "magnetic_order": "none"}, "notes_on_the_results": {"notes": ["The remaining notes are on the crystal's structure and ground state.", "Its volume ends 6% smaller than in the measured structure from which it began. The calculation leaves out thermal and zero-point expansion."]}, "run_times": {"this_property": ["Our DFT code, r²SCAN+rVV10 single point with Bader charges (72 atoms, 64 k-points): 53 s on 16 vCPUs (Intel Xeon)."]}}